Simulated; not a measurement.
{"formula": "TbMg3", "space_group": "Fm-3m", "property": "orbital make-up of the electronic states", "method": {"name": "r²SCAN, with Löwdin's projections of the states", "program": "our DFT code", "known_error": "In our tests on 61 crystals, our DFT code and VASP agreed within 0.05 eV on a centre and 1 point on a share nine times in ten, but another choice of orbitals often changes a share by 10 to 60% of itself, and typically moves a centre by 0.1 eV, or by 0.3 for an early metal's d and 0.7 for a metal's p."}, "notes": ["Our DFT code projects the states on free atoms' orbitals, made orthogonal by Löwdin's method, and our own script averages over energy, so counts and shares are approximate.", "A shell's centre is the mean energy of the middle 80% of its filled states, over all its element's atoms, and its marks are the means around their 10% and 90% points. Its count includes its share of the bonds, so a formally empty shell has one too.", "Energies are from the Fermi level, and states are counted down to −17 eV. A shell may have gaps between its marks, so its centre is a mean and needn't be a level. Weight in a distant band can pull a mark far out, and the centre too.", "Densities of states are of both spins, and are converged to about 5%, except beside narrow peaks and in dips. Those at the Fermi level are averaged over about 0.1 eV, so beside a steep edge they take in its tail.", "The d shell of Tb is wide enough to take in part of the neighbours' states, so its weight in the filled states and at the Fermi level can be too high.", "The remaining notes are on the crystal's structure and ground state.", "Tb is calculated as trivalent, with its 4f electrons held in the core, so their moment and levels are left out. Its PAW file is pslibrary's, regenerated with an added f projector that was set by agreement with VASP."], "caution": "Some of these results are doubtful; see the notes after them.", "structure": {"cell": {"a": 7.304}, "sites": [["Tb", "4a", 0, 0, 0], ["Mg", "4b", 0.5, 0.5, 0.5], ["Mg", "8c", 0.25, 0.25, 0.25]], "relaxed_in": "r²SCAN", "starting_structure": "a measured one from the Crystallography Open Database"}, "values": {"filled_shells": {"Tb 5d": {"electrons_per_atom": 3.2, "centre_eV": -1.43, "lower_mark_eV": -3.2, "upper_mark_eV": -0.4}}, "states_at_the_fermi_level_per_eV_per_atom": 0.45, "mean_states_per_eV_per_atom_in_ranges_from_the_fermi_level": {"−1.5 to 0 eV": 0.57, "−0.3 to 0 eV": 0.39, "0 to 0.3 eV": 0.54, "0 to 1.5 eV": 0.54}, "shares_at_the_fermi_level_percent": {"Tb 5d": 59, "the rest": 41}, "states_at_the_fermi_level_per_eV_per_atom_of_its_element": {"Tb 5d": 1.07}}, "ground_state": {"method": "r²SCAN", "program": "our DFT code", "energy_above_hull_meV_per_atom": 0, "magnetic_order_without_4f_moments": "none"}, "notes_on_the_results": {"notes": ["Within 1.5 eV of the Fermi level the density of states, per eV and atom and averaged over about 0.1 eV, is highest (1.11) at −0.90 eV. It stays above half of that from −1.18 to −0.63 eV. Within 1.5 eV of the Fermi level it is lowest (0.25) at +0.50 eV.", "The rest of the states lies in shells that aren't named, such as most elements' outer s, or in no orbital, as between the atoms. At the Fermi level it is so large that the named shells are a poor description. Most metals' empty p shells aren't projected on, so their neighbours' counts and shares take in part of that weight.", "The remaining notes are on the crystal's structure and ground state.", "Only estimates put some other structures of this formula higher, so one may still be lower. They rest partly on a stored DFT result in VASP's r²SCAN, shifted by a fit to the scale of our DFT code's r²SCAN, and partly on a structure that a learned potential relaxed, and DFT didn't."]}, "run_times": {"this_property": ["Our DFT code, r²SCAN single point with density of states (4 atoms, 9×9×9 k-mesh, 16×16×16 k-mesh for the density of states): 8 s on 4 vCPUs (AMD EPYC)."]}}